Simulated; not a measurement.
{"material": "amorphous SiO₂/largely crystalline HfO₂ with an oxide layer of 50% Tb and 50% Ti", "family": "dipole layers between amorphous silica and largely crystalline hafnia", "design": {"dopant": "Tb", "codopant": "Ti", "share": 50}, "added_cations_1e14_per_cm2": {"Tb": 3.63, "Ti": 3.63}, "method": "Learned potentials made this structure. NEP89 quenched the two films, and PET-MAD relaxed them, and then, with every mass set to 25 u, melted the middle of the stack at 5000 K, held it at 3200 K for 4.5 ps, cooled it to 1400 K in 9 ps and then to 100 K, and relaxed it. r²SCAN in our DFT code at 500 eV (PAW, Γ point, dipole correction) then relaxed it for up to 12 steps, towards 0.12 eV/Å. Atoms tagged 0 stayed where the potentials put them, and those tagged 2 moved as one body. The undoped stacks' and crystalline oxides' values were calculated beforehand in our DFT code, with the same PAW files. A threshold shift is the vacuum step of a blank, which is the same stack with a layer of HfO₂, less this stack's. The learned potential is poor for open 4f shells, so it melted Y in place of Tb, and only the DFT relaxation tells the two apart. There Tb is trivalent, with its 4f electrons held in the core, so their levels are left out of the gap.", "check_against_measurements": "This method missed its check: for six elements, differences between mean shifts were 0.32 V off, where 0.25 was allowed and predicting no change gives 0.44. That supports a large change's direction, and not its size. The other quantities are unchecked. No measured shift was compared for Tb. Measured with Ti alone, in other stacks: about +0.25 V for 1 nm of its oxide (Maeng et al., Applied Physics Letters 96, 082905, 2010).", "limits": "There is no silicon channel, gate metal or fixed charge, and the layer was put at the interface by hand. The potentials have no explicit long-range electrostatics. PET-MAD's energies favour large dipoles more than r²SCAN's do, so it probably exaggerates differences between layers. The slab's free faces can set its gap. The melt's height is fixed by an assumed volume for each oxide, which the added thickness mostly repeats.", "note": "This is one small glass. Its step scatters from glass to glass by 0.6 to 1.2 V, depending on the layer, so only the mean of many is a prediction. A state's shares are as our DFT code divides it among the atoms, and another division would give other shares.", "caution": "Some of these results are doubtful; see the notes after them.", "zero_of_the_shifts": "The blank only adds HfO₂ to HfO₂, which should shift nothing, yet its vacuum step lies 0.26 ± 0.05 V from that of the stack with no layer, for an unknown cause. So the zero of these shifts is unsure by about that much, and those from the blank were mostly more negative than the measured ones. This layer's mean shift is negative from the blank and positive from the stack with no layer, so the calculation doesn't show which way it moves a threshold.", "threshold_shift_of_all_cells_V": {"mean": -0.234, "standard_error": 0.068, "cells": 128, "mean_from_the_stack_with_no_layer": 0.031}, "r2SCAN": {"vacuum_step_hafnia_less_silica_eV": -1.008, "slab_gap_eV": 2.706, "highest_filled_state_shares": {"O": 0.96, "Si": 0.0, "Hf": 0.04, "Ti": 0.0, "Tb": 0.0}, "lowest_empty_state_shares": {"O": 0.2, "Si": 0.01, "Hf": 0.02, "Ti": 0.77, "Tb": 0.01}, "threshold_shift_V": -0.453, "largest_force_left_eV_per_angstrom": 0.115, "dopants": {"Tb": {"effective_coordination_number": 5.19, "oxygen_bond_angstrom": 2.286, "share_of_its_oxygens_on_Si": 0.6, "share_of_its_oxygens_on_Hf": 0.45}, "Ti": {"effective_coordination_number": 4.79, "oxygen_bond_angstrom": 1.901, "share_of_its_oxygens_on_Si": 0.29, "share_of_its_oxygens_on_Hf": 0.71}}, "Si_O_Si_bridges": 40, "oxygens_on_one_Si": 17, "O_O_bonds": 0}, "structure_from_the_learned_potentials": {"cell_angstrom": [10.5, 10.5, 29.0], "elements": "O Si O O O O O O O O O O O Si Si Si O O Si Si O O O O Si Si O Si Si O Si O Si O O O O Si O Si Si O O O Si O O O O O Si O O O O O O O Si O Si O Si O O Si Si Si Si O O O Hf O O Hf Hf O O O O O O O O O O O O Hf O O O Hf O Hf O O O O O O Hf O Hf O O Hf Hf Hf O O Hf O O O Hf Hf O O O O Hf O Hf Hf O Hf O Hf O Hf O O Hf Hf O O O Hf O O O Hf O O O O Ti O Tb O Tb O Tb O O Ti O Ti O O O Tb O Ti", "tags": "0110011100010000110011011111000110010011100000101001011000011110001100111112112222211121222111121121222111221121222211221121212211222112221112121111111111111111111111", "positions_angstrom": [[9.02, 7.674, 6.031], [2.202, 7.143, 14.741], [0.53, 7.371, 10.432], [6.569, 7.898, 8.641], [5.704, 0.952, 7.683], [9.696, 10.102, 16.253], [4.256, 5.508, 12.423], [2.81, 1.656, 9.683], [7.184, 9.766, 6.094], [5.627, 4.313, 5.465], [6.888, 3.154, 7.35], [1.615, 3.278, 11.192], [9.786, 10.264, 5.991], [10.114, 6.482, 6.369], [3.222, 9.884, 6.312], [6.782, 3.162, 5.722], [4.51, 0.571, 19.135], [7.067, 1.054, 16.462], [4.653, 4.762, 6.731], [9.652, 3.538, 6.006], [5.584, 6.114, 10.285], [8.474, 8.139, 10.513], [3.261, 10.345, 7.864], [5.953, 2.352, 9.734], [4.115, 5.787, 10.872], [1.963, 7.752, 9.758], [1.997, 9.478, 9.895], [4.808, 1.382, 12.772], [9.175, 4.836, 8.628], [6.327, 1.685, 5.231], [5.993, 0.391, 6.159], [7.119, 10.34, 9.883], [3.1, 2.976, 10.647], [0.166, 2.249, 5.864], [3.303, 5.57, 6.306], [10.288, 9.21, 12.208], [5.41, 5.811, 7.697], [2.508, 6.942, 6.724], [6.196, 1.049, 11.999], [8.846, 3.512, 11.337], [7.692, 8.919, 9.326], [2.224, 7.022, 8.316], [3.272, 8.268, 6.231], [9.987, 6.098, 7.961], [8.67, 9.215, 6.522], [1.891, 0.118, 5.69], [6.878, 9.014, 15.18], [4.352, 3.371, 7.568], [8.351, 2.056, 10.801], [10.084, 5.055, 5.559], [0.534, 0.724, 6.394], [9.596, 4.287, 10.103], [1.067, 7.062, 6.012], [4.042, 2.567, 11.899], [9.328, 6.96, 12.694], [8.748, 9.251, 8.143], [8.274, 3.358, 5.15], [9.363, 3.619, 7.589], [5.638, 2.512, 8.156], [7.764, 4.309, 12.19], [6.92, 1.293, 10.592], [9.154, 4.347, 17.811], [9.819, 7.892, 11.418], [4.597, 10.316, 5.591], [0.81, 0.624, 8.023], [6.348, 6.304, 8.897], [1.136, 2.982, 12.68], [8.613, 0.62, 17.089], [2.168, 0.381, 8.913], [7.698, 5.417, 8.892], [1.077, 1.426, 13.088], [3.17, 7.11, 10.618], [1.672, 7.692, 19.711], [8.502, 6.645, 19.077], [9.342, 1.081, 18.497], [1.864, 0.701, 23.417], [3.32, 1.368, 17.786], [3.565, 5.522, 18.737], [3.613, 7.1, 23.849], [3.612, 9.907, 23.79], [7.111, 9.909, 23.797], [7.114, 1.85, 23.848], [3.613, 4.658, 23.795], [5.204, 2.214, 14.144], [7.038, 8.713, 20.174], [2.179, 7.563, 13.232], [8.853, 4.704, 21.841], [1.012, 9.855, 14.708], [8.862, 7.425, 22.034], [8.862, 0.703, 23.42], [5.362, 9.952, 21.836], [1.234, 4.64, 17.48], [5.957, 5.698, 17.989], [8.809, 8.565, 19.159], [0.068, 8.73, 20.18], [1.863, 5.952, 23.422], [0.725, 5.999, 19.725], [2.251, 7.611, 17.851], [8.852, 9.953, 21.836], [9.253, 2.013, 16.256], [7.111, 4.66, 23.803], [5.362, 4.704, 21.84], [5.364, 0.702, 23.421], [1.203, 2.231, 16.157], [5.194, 9.375, 19.689], [7.151, 3.862, 20.05], [3.613, 1.848, 23.847], [0.114, 3.288, 22.322], [10.398, 1.078, 14.777], [1.971, 4.346, 19.537], [1.861, 4.7, 21.839], [7.725, 9.726, 17.777], [3.615, 8.538, 22.319], [1.864, 2.173, 22.03], [5.363, 7.425, 22.036], [1.86, 9.948, 21.834], [4.042, 6.859, 17.137], [8.882, 4.855, 19.778], [0.111, 9.907, 23.787], [0.114, 7.1, 23.847], [3.679, 3.445, 20.231], [1.871, 2.477, 18.654], [0.114, 8.537, 22.318], [4.655, 0.603, 16.307], [7.113, 3.293, 22.324], [10.426, 2.67, 17.865], [7.114, 7.101, 23.85], [3.614, 3.289, 22.321], [10.476, 3.52, 19.987], [10.172, 5.959, 16.86], [0.115, 1.848, 23.846], [8.862, 5.954, 23.425], [5.365, 2.175, 22.036], [10.195, 7.951, 17.664], [1.167, 9.019, 16.603], [5.364, 5.953, 23.426], [8.863, 2.177, 22.034], [0.112, 4.658, 23.793], [3.048, 8.207, 15.68], [5.28, 4.232, 19.308], [0.661, 7.238, 15.412], [1.863, 7.422, 22.032], [3.586, 8.349, 20.199], [7.113, 8.542, 22.322], [8.391, 6.252, 15.756], [2.84, 5.74, 15.378], [2.044, 3.751, 13.786], [8.881, 0.418, 13.842], [1.86, 3.892, 15.724], [3.601, 4.409, 10.071], [9.031, 8.901, 14.205], [5.352, 6.29, 15.545], [8.967, 5.142, 13.783], [3.626, 3.245, 16.04], [4.465, 4.458, 14.153], [2.058, 10.385, 17.671], [5.258, 2.838, 17.871], [5.598, 2.242, 16.072], [5.168, 8.515, 17.72], [6.16, 9.769, 16.521], [10.043, 3.462, 12.587], [0.046, 4.68, 15.277], [6.547, 3.932, 15.54], [1.962, 9.675, 12.701], [3.868, 0.123, 12.913], [6.749, 5.53, 16.357]]}, "structure_after_r2SCAN": {"cell_angstrom": [10.5, 10.5, 29.0], "elements": "O Si O O O O O O O O O O O Si Si Si O O Si Si O O O O Si Si O Si Si O Si O Si O O O O Si O Si Si O O O Si O O O O O Si O O O O O O O Si O Si O Si O O Si Si Si Si O O O Hf O O Hf Hf O O O O O O O O O O O O Hf O O O Hf O Hf O O O O O O Hf O Hf O O Hf Hf Hf O O Hf O O O Hf Hf O O O O Hf O Hf Hf O Hf O Hf O Hf O O Hf Hf O O O Hf O O O Hf O O O O Ti O Tb O Tb O Tb O O Ti O Ti O O O Tb O Ti", "tags": "0110011100010000110011011111000110010011100000101001011000011110001100111112112222211121222111121121222111221121222211221121212211222112221112121111111111111111111111", "positions_angstrom": [[9.02, 7.674, 6.031], [1.824, 7.109, 14.702], [0.503, 7.387, 10.414], [6.569, 7.898, 8.641], [5.704, 0.952, 7.683], [9.29, 10.082, 16.111], [4.223, 5.547, 12.417], [2.776, 1.682, 9.662], [7.184, 9.766, 6.094], [5.627, 4.313, 5.465], [6.888, 3.154, 7.35], [1.483, 3.245, 11.172], [9.786, 10.264, 5.991], [10.114, 6.482, 6.369], [3.222, 9.884, 6.312], [6.782, 3.162, 5.722], [4.032, 0.577, 19.062], [6.667, 1.029, 16.392], [4.653, 4.762, 6.731], [9.652, 3.538, 6.006], [5.548, 6.106, 10.266], [8.428, 8.093, 10.455], [3.261, 10.345, 7.864], [5.906, 2.355, 9.735], [4.078, 5.806, 10.868], [1.947, 7.763, 9.752], [1.974, 9.481, 9.875], [4.647, 1.398, 12.746], [9.175, 4.836, 8.628], [6.327, 1.685, 5.231], [5.993, 0.391, 6.159], [7.061, 10.321, 9.906], [2.983, 3.008, 10.632], [0.166, 2.249, 5.864], [3.303, 5.57, 6.306], [10.133, 9.247, 12.125], [5.41, 5.811, 7.697], [2.508, 6.942, 6.724], [6.05, 1.079, 11.988], [8.735, 3.497, 11.285], [7.667, 8.93, 9.309], [2.224, 7.022, 8.316], [3.272, 8.268, 6.231], [9.987, 6.098, 7.961], [8.67, 9.215, 6.522], [1.891, 0.118, 5.69], [6.505, 9.044, 15.058], [4.352, 3.371, 7.568], [8.28, 2.019, 10.789], [10.084, 5.055, 5.559], [0.534, 0.724, 6.394], [9.564, 4.257, 10.094], [1.067, 7.062, 6.012], [3.906, 2.615, 11.9], [9.218, 6.962, 12.625], [8.748, 9.251, 8.143], [8.274, 3.358, 5.15], [9.363, 3.619, 7.589], [5.638, 2.512, 8.156], [7.607, 4.303, 12.054], [6.837, 1.278, 10.605], [8.73, 4.328, 17.72], [9.759, 7.888, 11.37], [4.597, 10.316, 5.591], [0.81, 0.624, 8.023], [6.348, 6.304, 8.897], [0.957, 2.98, 12.655], [8.208, 0.577, 16.972], [2.168, 0.381, 8.913], [7.698, 5.417, 8.892], [0.888, 1.433, 13.088], [3.148, 7.141, 10.628], [1.181, 7.669, 19.601], [8.03, 6.634, 18.888], [8.917, 1.015, 18.397], [1.368, 0.677, 23.304], [2.887, 1.409, 17.696], [3.089, 5.542, 18.725], [3.117, 7.075, 23.736], [3.117, 9.882, 23.677], [6.616, 9.884, 23.685], [6.619, 1.826, 23.735], [3.118, 4.633, 23.682], [4.949, 2.219, 14.141], [6.557, 8.692, 20.059], [1.854, 7.488, 13.182], [8.358, 4.68, 21.728], [0.634, 9.844, 14.627], [8.367, 7.401, 21.921], [8.367, 0.679, 23.307], [4.866, 9.928, 21.723], [0.808, 4.627, 17.429], [5.448, 5.719, 17.911], [8.332, 8.559, 19.068], [-0.418, 8.699, 20.088], [1.368, 5.927, 23.309], [0.203, 5.979, 19.609], [1.829, 7.602, 17.761], [8.357, 9.928, 21.723], [8.853, 1.979, 16.154], [6.616, 4.635, 23.69], [4.867, 4.679, 21.728], [4.869, 0.678, 23.308], [0.797, 2.239, 16.09], [4.703, 9.373, 19.589], [6.691, 3.886, 19.955], [3.118, 1.823, 23.735], [-0.382, 3.264, 22.209], [10.059, 1.086, 14.681], [1.498, 4.321, 19.462], [1.365, 4.675, 21.726], [7.326, 9.672, 17.636], [3.12, 8.513, 22.206], [1.368, 2.149, 21.917], [4.868, 7.4, 21.923], [1.365, 9.924, 21.722], [3.626, 6.853, 17.094], [8.427, 4.867, 19.673], [-0.384, 9.883, 23.674], [-0.381, 7.075, 23.735], [3.208, 3.413, 20.127], [1.404, 2.459, 18.585], [-0.382, 8.512, 22.205], [4.266, 0.612, 16.25], [6.618, 3.269, 22.212], [9.973, 2.637, 17.796], [6.619, 7.077, 23.737], [3.118, 3.264, 22.208], [9.992, 3.495, 19.899], [9.757, 5.974, 16.822], [-0.38, 1.824, 23.734], [8.366, 5.93, 23.312], [4.87, 2.151, 21.923], [9.806, 7.965, 17.603], [0.767, 9.018, 16.523], [4.869, 5.928, 23.313], [8.368, 2.152, 21.921], [-0.383, 4.634, 23.68], [2.649, 8.222, 15.597], [4.808, 4.26, 19.268], [0.275, 7.218, 15.346], [1.368, 7.398, 21.919], [3.099, 8.345, 20.088], [6.617, 8.518, 22.209], [8.017, 6.253, 15.68], [2.474, 5.737, 15.404], [1.811, 3.799, 13.76], [8.591, 0.438, 13.67], [1.466, 3.897, 15.716], [3.491, 4.448, 10.082], [8.715, 8.907, 14.077], [4.97, 6.35, 15.472], [8.684, 5.185, 13.704], [3.218, 3.18, 16.06], [4.105, 4.435, 14.149], [1.637, 10.415, 17.543], [4.872, 2.841, 17.853], [5.218, 2.238, 16.076], [4.742, 8.528, 17.627], [5.745, 9.751, 16.406], [9.867, 3.456, 12.571], [-0.289, 4.682, 15.223], [6.113, 3.986, 15.543], [1.784, 9.658, 12.724], [3.708, 0.133, 12.85], [6.339, 5.592, 16.306]]}, "notes_on_the_results": {"known_limit": "Where our DFT code holds a lanthanide's 4f shell in the core, it uses pslibrary's PAW files with an added f projector. That projector was set by agreement with VASP, so a repeat in VASP isn't wholly independent. "}, "run_times": ["melt and quench of 2 cells with the learned potential PET-MAD, 64 runs (166 atoms): 2,041 to 7,983 s each on 4 vCPUs (AMD EPYC, Intel Xeon).", "r²SCAN relaxation in our DFT code, 128 runs (166 atoms): 125 to 1,268 s each on 16 vCPUs (AMD EPYC, Intel Xeon).", "HSE06 single point in our DFT code, 4 runs (166 atoms): 578 to 921 s each on 16 vCPUs (AMD EPYC, Intel Xeon)."]}